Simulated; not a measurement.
{"formula": "GdTa3O9", "space_group": "C2/m", "property": "electric field gradients and quadrupole couplings", "method": {"name": "r²SCAN", "program": "dft", "known_error": "In our tests on 74 crystals, none a known magnet or with a U, 83 quadrupole couplings lay typically 10% from the measured ones, but small ones can be far off, and in four salts with nearly degenerate d orbitals Fe's Mössbauer splittings were mostly 1.6 to 3 times too large."}, "notes": ["The gradients are for atoms at rest. Vzz is the tensor's principal value of largest size. A coupling is the size of eQVzz/h, for the isotope's tabulated quadrupole moment Q (Stone, IAEA, INDC(NDS)-0833, 2021). A site's number counts its element's sites in the structure's order.", "Spin–orbit coupling is left out, which can move the gradients at and beside Gd and Ta. In our tests it moved some heavy elements' by next to nothing, and Bi's in Bi₂Se₃ by over half.", "The gradient at Gd is less sure than the known error says: in our tests on three metals, Gd's was 0.4 to 1.6 times the measured one.", "The gradients are those of the magnetic state, whose order, uneven filling of the orbitals or slight distortion can give a site a gradient or an asymmetry that the structure's symmetry forbids. Where it makes a site's atoms differ, the largest is given. An NQR line leaves out the hyperfine field of that order, which would split it.", "The remaining notes are on the crystal's structure and ground state.", "The gap in r²SCAN is typically 20 to 30% too narrow, by our tests.", "r²SCAN can choose the wrong magnetic order, or give one to a crystal that really has none."], "caution": "Some of these results are doubtful; see the notes after them.", "values": {"sites": {"Gd": {"Vzz_1e21_V_per_m2": 17.1, "asymmetry": 0.46, "isotope": "155Gd", "quadrupole_coupling_size_MHz": 526, "highest_NQR_line_MHz": 272}, "Ta1": {"Vzz_1e21_V_per_m2": 24.4, "asymmetry": 0.93, "isotope": "181Ta", "quadrupole_coupling_size_MHz": 1868, "highest_NQR_line_MHz": 363}, "Ta2": {"Vzz_1e21_V_per_m2": -23.5, "asymmetry": 0.31, "isotope": "181Ta", "quadrupole_coupling_size_MHz": 1799, "highest_NQR_line_MHz": 382}, "O1": {"Vzz_1e21_V_per_m2": -3.23, "asymmetry": 0.31, "Vzz_axis": "at 82° to its shortest bond (to Ta)", "isotope": "17O", "quadrupole_coupling_size_MHz": 2.0, "highest_NQR_line_MHz": 0.589}, "O2": {"Vzz_1e21_V_per_m2": -2.64, "asymmetry": 0.1, "Vzz_axis": "at 88° to its shortest bond (to Ta)", "isotope": "17O", "quadrupole_coupling_size_MHz": 1.64, "highest_NQR_line_MHz": 0.49}, "O3": {"Vzz_1e21_V_per_m2": -2.42, "asymmetry": 0.65, "Vzz_axis": "at 84° to its shortest bond (to Ta)", "isotope": "17O", "quadrupole_coupling_size_MHz": 1.5, "highest_NQR_line_MHz": 0.42}, "O4": {"Vzz_1e21_V_per_m2": -3.95, "asymmetry": 0.15, "Vzz_axis": "at 66° to its shortest bond (to Ta)", "isotope": "17O", "quadrupole_coupling_size_MHz": 2.44, "highest_NQR_line_MHz": 0.73}, "O5": {"Vzz_1e21_V_per_m2": -3.22, "asymmetry": 0.62, "Vzz_axis": "at 65° to its shortest bond (to Ta)", "isotope": "17O", "quadrupole_coupling_size_MHz": 1.99, "highest_NQR_line_MHz": 0.561}, "O6": {"Vzz_1e21_V_per_m2": 2.96, "asymmetry": 0.53, "Vzz_axis": "towards a neighbouring Ta", "isotope": "17O", "quadrupole_coupling_size_MHz": 1.83, "highest_NQR_line_MHz": 0.523}}}, "structure": {"cell": {"a": 12.458, "b": 7.551, "c": 6.496, "beta": 94.52}, "sites": [["Gd", "4i", 0.2324, 0, 0.5532], ["Ta", "4e", 0.25, 0.25, 0], ["Ta", "8j", 0.034, 0.2478, 0.2634], ["O", "4i", 0.0417, 0, 0.211], ["O", "4i", 0.2274, 0, 0.9182], ["O", "4i", 0.4265, 0, 0.689], ["O", "8j", 0.0901, 0.214, 0.5697], ["O", "8j", 0.0917, 0.2895, 0.953], ["O", "8j", 0.2086, 0.2129, 0.2823]], "relaxed_in": "r²SCAN", "starting_structure": "a calculated one from the Alexandria database"}, "ground_state": {"method": "r²SCAN", "program": "dft", "energy_above_hull_meV_per_atom": 14, "magnetic_order": "antiferromagnetic"}, "notes_on_the_results": {"notes": ["By Löwdin's projections, O1's p orbital along the axis of Vzz holds 1.69 electrons, and the two across it 1.61 each on average; O4's p orbital along the axis of Vzz holds 1.71 electrons, and the two across it 1.62 each on average; O5's p orbital along the axis of Vzz holds 1.71 electrons, and the two across it 1.63 each on average. These counts move charge from anions to cations, so they compare only between sites with like neighbours, and to about 0.03 electron. In our tests an imbalance of under 0.2 electron followed the gradient poorly.", "Where the asymmetry is near 1, Vzz's sign and axis say little.", "The remaining notes are on the crystal's structure and ground state.", "The crystal lies 14 meV per atom above another structure of this formula, one from the Materials Project in space group P2_1/m."]}, "run_times": {"this_property": ["r²SCAN single point with electric field gradients (26 atoms, 120 k-points, spin-polarised): 72 s on 16 vCPUs (AMD EPYC).", "r²SCAN single point (26 atoms, 120 k-points, spin-polarised): 81 s on 16 vCPUs (AMD EPYC).", "Together these used 41 vCPU-minutes."]}}